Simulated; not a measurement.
{"material": "amorphous Hf₉₀Si₁₀ oxide", "family": "amorphous high-κ oxides", "design": {"base": "Hf", "second": "Si", "second_percent": 10, "third": null, "third_percent": 0, "fourth": null, "fourth_percent": 0, "nitrogen": 0}, "nominal_atomic_percent": {"Hf": 30.0, "O": 66.67, "Si": 3.33}, "method": "One cell of this glass, which learned potentials quenched from the melt and DFT then relaxed. One cell's values scatter about the glass's. Springs kept the hot anions from pairing. So fast a quench leaves more disorder than a real glass has, and the composition may really crystallise or unmix. VASP then calculated the cells in r²SCAN+rVV10 at one k-point, without spin. A cell counts as relaxed if no force is over 0.15 eV/Å. A learned potential proposes how the ions follow a strain or a field, and directions in which it slides are pinned. That can leave one cell's modulus a fifth too high. The moduli are Voigt's averages, an upper bound. Neighbours are counted within 1.32 times the cation's usual distance to its three nearest anions, and their means are over the cations. The mean bond length averages each kind of bond's median. The formation energy is from the elements' crystals and molecules, whose runs had their own cutoff and k-meshes, with no correction. The electrons' responses are plain r²SCAN's. The spectrum is of independent electrons on a finer mesh, with the empty bands raised by HSE06's shift. Tauc's line is fitted where α is 30,000 to 200,000 per cm, and no gap is given where it ends well below the cells' lowest transitions. The index is at 633 nm, from ε∞ in a finite field, with that spectrum's dispersion.", "check_against_measurements": {"summary": "Against measurements on dense films and bulk glasses of oxides and oxynitrides, this method's mean error, and its root-mean-square error in a change, were: density 1% low and 5% (45 cases); Young's modulus 18% low and 21% (29 cases); index 1% high and 3% (34 cases); dielectric constant κ 3% low and 37% (76 cases); Tauc gap 13% low and 23% (31 cases, and 1 with no value). Over amorphous materials of all sorts, they were 1% high and 2% for 50 bond lengths, and 1% high and 13% for 53 coordination numbers. No formation energy or thermal conductivity was compared.", "properties": {"density": {"bar": "met", "least_change_taken_as_resolved": "12%"}, "Young's modulus": {"bar": "missed, with an error in a change of 21% (23% among films), against a bar of 11% and 64% for predicting no change", "least_change_taken_as_resolved": "26%"}, "refractive index": {"bar": "missed, with an error in a change of 4.1% among films, against a bar of 3.5% and 19% for predicting no change", "least_change_taken_as_resolved": "7%"}, "dielectric constant κ": {"bar": "missed, with an error in a change of 37% (45% among films), against a bar of 15% and 90% for predicting no change", "least_change_taken_as_resolved": "57%"}, "Tauc gap": {"bar": "missed, with an error in a change of 23%, against a bar of 9% and 39% for predicting no change", "least_change_taken_as_resolved": "26%"}, "mean bond length": {"bar": "missed, with an error in a change of 2.7% among films, against a bar of 2% and 22% for predicting no change", "least_change_taken_as_resolved": "4%"}, "mean coordination number": {"bar": "missed, with an error in a change of 13% (15% among films), against a bar of 10% and 69% for predicting no change", "least_change_taken_as_resolved": "17%"}}}, "atoms_in_the_cell": {"Hf": 30, "O": 66, "Si": 3}, "density_g_per_cm3": 8.585, "youngs_modulus_gpa": 139.918, "mean_coordination": 6.0, "mean_bond_length_angstrom": 2.067, "formation_energy_ev_per_atom": -3.644, "static_dielectric_constant": 15.939, "refractive_index": 2.015, "tauc_gap_ev": 5.693, "bulk_modulus_gpa": 137.112, "shear_modulus_gpa": 52.604, "electronic_dielectric_constant": 3.95, "hse06_gap_between_levels_at_gamma_ev": 5.464, "failures": [], "structure_from_the_learned_potential": {"cubic_cell_side_angstrom": 10.817, "positions_angstrom": {"Hf": [[5.283, 7.796, 2.943], [5.029, 4.009, 8.22], [3.221, 4.023, 0.284], [6.145, 6.096, 5.96], [9.284, 6.151, 2.812], [7.558, 7.522, 0.332], [1.239, 1.457, 0.681], [7.828, 2.84, 3.492], [8.375, 5.18, 8.853], [5.306, 1.993, 5.939], [9.479, 8.838, 8.614], [6.18, 4.752, 1.08], [6.143, 8.673, 8.072], [0.483, 9.663, 5.738], [0.468, 1.576, 8.005], [4.117, 9.39, 5.679], [8.778, 0.878, 5.802], [1.873, 1.481, 4.296], [10.363, 4.104, 5.676], [4.172, 4.351, 4.038], [7.408, 1.302, 8.594], [2.192, 9.22, 2.769], [9.077, 7.027, 5.778], [0.511, 6.577, 0.215], [1.855, 9.165, 8.604], [1.813, 6.83, 5.129], [9.18, 2.963, 0.094], [7.911, 9.595, 3.504], [3.973, 0.676, 9.142], [3.712, 7.773, 0.125]], "O": [[9.535, 7.186, 1.094], [5.118, 3.889, 10.308], [0.04, 10.206, 7.793], [6.919, 8.645, 1.948], [3.137, 4.619, 8.913], [5.748, 8.132, 9.932], [4.645, 9.979, 7.676], [9.47, 4.128, 3.2], [3.194, 9.683, 10.047], [2.289, 10.364, 4.761], [1.681, 8.076, 1.212], [4.113, 2.152, 7.675], [9.406, 5.261, 7.081], [6.052, 9.01, 4.368], [2.204, 8.698, 6.6], [0.369, 8.294, 9.648], [3.438, 2.564, 4.739], [5.837, 0.829, 9.666], [6.955, 0.75, 6.496], [7.851, 5.599, 4.963], [7.48, 7.655, 6.744], [1.859, 0.504, 2.457], [7.448, 6.005, 2.096], [0.731, 3.193, 6.918], [6.47, 2.808, 7.509], [6.053, 3.128, 4.268], [7.534, 3.22, 1.485], [2.563, 5.43, 4.047], [4.711, 0.33, 5.164], [8.722, 9.235, 10.555], [7.063, 5.675, 10.414], [4.77, 4.495, 6.149], [7.758, 9.92, 8.248], [0.804, 8.39, 4.109], [9.635, 4.844, 10.496], [8.603, 0.971, 10.559], [8.87, 2.836, 5.295], [9.306, 1.45, 7.678], [8.519, 7.192, 9.17], [10.716, 5.962, 4.804], [9.25, 9.833, 5.213], [5.305, 6.071, 4.047], [10.453, 7.998, 6.857], [9.079, 10.344, 2.08], [0.292, 0.912, 5.569], [0.114, 10.688, 0.274], [0.302, 5.341, 1.979], [4.412, 4.079, 1.995], [4.011, 8.977, 1.83], [0.799, 5.721, 9.241], [3.407, 8.08, 4.134], [4.985, 7.684, 6.582], [5.1, 6.654, 1.181], [7.996, 3.198, 9.339], [6.463, 5.439, 7.902], [2.615, 5.92, 0.392], [2.967, 1.934, 10.528], [0.193, 2.31, 9.873], [7.834, 0.895, 3.89], [2.898, 7.316, 8.976], [2.02, 5.926, 6.863], [8.842, 7.798, 3.876], [0.762, 3.219, 4.003], [1.765, 3.315, 1.619], [10.404, 2.415, 1.704], [2.127, 0.416, 8.227]], "Si": [[9.325, 10.521, 0.514], [0.297, 3.753, 2.494], [2.184, 5.877, 8.459]]}}, "structure_relaxed_by_dft": {"cubic_cell_side_angstrom": 10.79, "positions_angstrom": {"Hf": [[5.264, 7.765, 2.924], [5.015, 4.004, 8.184], [3.22, 4.019, 0.273], [6.136, 6.078, 5.931], [9.259, 6.138, 2.816], [7.53, 7.509, 0.332], [1.246, 1.456, 0.68], [7.815, 2.836, 3.507], [8.368, 5.176, 8.829], [5.298, 1.978, 5.92], [9.463, 8.829, 8.61], [6.176, 4.725, 1.072], [6.129, 8.65, 8.044], [0.484, 9.636, 5.728], [0.469, 1.578, 7.983], [4.113, 9.352, 5.659], [8.754, 0.868, 5.801], [1.865, 1.469, 4.307], [10.343, 4.107, 5.645], [4.157, 4.329, 4.023], [7.388, 1.302, 8.585], [2.176, 9.205, 2.754], [9.061, 7.024, 5.765], [0.489, 6.557, 0.208], [1.852, 9.14, 8.577], [1.808, 6.816, 5.1], [9.17, 2.96, 0.096], [7.878, 9.571, 3.504], [3.964, 0.676, 9.124], [3.696, 7.757, 0.123]], "O": [[9.501, 7.175, 1.095], [5.118, 3.894, 10.27], [0.048, 10.183, 7.781], [6.89, 8.633, 1.948], [3.123, 4.603, 8.887], [5.72, 8.121, 9.904], [4.617, 9.944, 7.659], [9.464, 4.116, 3.209], [3.178, 9.668, 10.028], [2.292, 10.338, 4.768], [1.664, 8.06, 1.213], [4.108, 2.143, 7.656], [9.386, 5.262, 7.047], [6.028, 8.958, 4.376], [2.195, 8.658, 6.577], [0.37, 8.267, 9.632], [3.433, 2.548, 4.739], [5.821, 0.827, 9.663], [6.931, 0.731, 6.5], [7.85, 5.58, 4.919], [7.452, 7.637, 6.713], [1.837, 0.511, 2.465], [7.415, 6.002, 2.092], [0.737, 3.183, 6.883], [6.457, 2.793, 7.488], [6.033, 3.119, 4.259], [7.536, 3.221, 1.499], [2.547, 5.406, 4.018], [4.714, 0.317, 5.128], [8.687, 9.215, 10.542], [7.051, 5.668, 10.378], [4.754, 4.483, 6.127], [7.737, 9.9, 8.239], [0.794, 8.381, 4.091], [9.617, 4.85, 10.499], [8.578, 0.973, 10.545], [8.854, 2.826, 5.296], [9.283, 1.432, 7.679], [8.488, 7.184, 9.132], [10.685, 5.964, 4.77], [9.228, 9.793, 5.217], [5.287, 6.044, 4.034], [10.432, 7.977, 6.854], [9.069, 10.323, 2.096], [0.273, 0.906, 5.567], [0.116, 10.662, 0.26], [0.307, 5.341, 1.985], [4.41, 4.073, 1.983], [3.995, 8.955, 1.826], [0.776, 5.696, 9.205], [3.391, 8.048, 4.114], [4.964, 7.646, 6.572], [5.088, 6.635, 1.168], [7.991, 3.203, 9.312], [6.476, 5.405, 7.864], [2.599, 5.914, 0.379], [2.975, 1.933, 10.504], [0.201, 2.314, 9.855], [7.806, 0.892, 3.892], [2.879, 7.295, 8.942], [2.006, 5.892, 6.825], [8.812, 7.791, 3.861], [0.781, 3.212, 3.996], [1.762, 3.319, 1.597], [10.386, 2.406, 1.706], [2.128, 0.418, 8.185]], "Si": [[9.302, 10.497, 0.527], [0.308, 3.752, 2.493], [2.163, 5.852, 8.425]]}}, "run_times": ["melt and quench on the learned potential PET-MAD-S 1.6 (with VASP's single points, to correct its pressure), 6 runs (99 to 102 atoms): 4,457 to 9,176 s each on 4 vCPUs (AMD EPYC, Intel Xeon).", "r²SCAN+rVV10 relaxation in VASP, 6 runs (99 to 102 atoms): 257 to 559 s each on 16 vCPUs (AMD EPYC, Intel Xeon).", "r²SCAN response to a field in VASP, 4 runs (99 to 102 atoms): 782 to 2,155 s each on 16 vCPUs (AMD EPYC, Intel Xeon).", "r²SCAN+rVV10 force constants in VASP, 4 runs (99 to 102 atoms): 500 to 1,377 s each on 16 vCPUs (AMD EPYC, Intel Xeon).", "r²SCAN+rVV10 elastic constants in VASP, 5 runs (99 to 102 atoms): 797 to 1,768 s each on 16 vCPUs (AMD EPYC, Intel Xeon).", "HSE06 levels in VASP, 4 runs (99 to 102 atoms): 162 to 209 s each on 16 vCPUs (AMD EPYC, Intel Xeon).", "r²SCAN optical spectrum in VASP, 4 runs (99 to 102 atoms): 736 to 993 s each on 16 vCPUs (AMD EPYC).", "r²SCAN+rVV10 elastic constants in VASP, with no result: 864 s on 16 vCPUs (AMD EPYC)."]}